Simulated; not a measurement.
{"formula": "CsBr2", "space_group": "I4/mmm", "property": "Bader charges", "method": {"name": "r²SCAN+rVV10, with Bader's analysis of the density", "program": "our DFT code", "known_error": "In our tests on over 100 crystals, our DFT code's and VASP's mean charges of an element differed by 0.01 e in the median, and by about 0.3 e at most, in perchlorates, where our DFT code's match a calculation with all the electrons."}, "notes": ["Sites are numbered by element in the order of the structure's list, and are given only where an element's atoms differ by 0.05 e or more.", "A Bader charge is not an oxidation state: in a salt it's usually smaller, and in an alloy it also counts how the atoms share the space.", "Our own script averages the atoms' charges, and gives any maximum of the density on a bond between two like atoms of a non-metal or metalloid to those atoms.", "The remaining notes are on the crystal's structure and ground state.", "The gap of a halide in r²SCAN+rVV10 is typically 25 to 35% too narrow, by our tests."], "structure": {"cell": {"a": 4.834, "c": 21.786}, "sites": [["Cs", "4e", 0, 0, 0.1435], ["Br", "4e", 0, 0, 0.3086], ["Br", "4e", 0, 0, 0.4425]], "relaxed_in": "r²SCAN+rVV10", "starting_structure": "a calculated one from the Alexandria database"}, "values": {"mean_charges_e": {"Cs": 0.85, "Br": -0.42}, "charges_of_unlike_sites_e": {"Br1": -0.63, "Br2": -0.22}, "mean_basin_volumes_Å3": {"Cs": 38.8, "Br": 40.2}}, "ground_state": {"method": "r²SCAN+rVV10", "program": "our DFT code", "energy_above_hull_meV_per_atom": 30, "magnetic_order": "none"}, "notes_on_the_results": {"notes": ["The basins leave out 6% of the cell, where the density is under 0.001 electrons per bohr³.", "The remaining notes are on the crystal's structure and ground state.", "The crystal's relaxation began in space group P-1 with 6 atoms in the primitive cell, and ended within 0.03 Å of the higher symmetry of space group I4/mmm."]}, "run_times": {"this_property": ["Our DFT code, r²SCAN+rVV10 single point with Bader charges (6 atoms, 168 k-points): 13 s on 16 vCPUs (Intel Xeon)."]}}